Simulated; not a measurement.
{"material": "amorphous SiO₂/largely crystalline HfO₂ with an oxide layer of 75% Sc and 25% Mo", "family": "dipole layers between amorphous silica and largely crystalline hafnia", "design": {"dopant": "Sc", "codopant": "Mo", "share": 25}, "added_cations_1e14_per_cm2": {"Mo": 1.81, "Sc": 5.44}, "method": "Learned potentials made this structure. NEP89 quenched the two films, and PET-MAD relaxed them, and then, with every mass set to 25 u, melted the middle of the stack at 5000 K, held it at 3200 K for 4.5 ps, cooled it to 1400 K in 9 ps and then to 100 K, and relaxed it. r²SCAN at 500 eV (PAW, Γ point, dipole correction) then relaxed it for up to 12 steps, towards 0.12 eV/Å. Atoms tagged 0 stayed where the potentials put them, and those tagged 2 moved as one body. The undoped stacks' and crystalline oxides' values were calculated beforehand in the DFT code, with the same PAW files. A threshold shift is the vacuum step of a blank, which is the same stack with a layer of HfO₂, less this stack's.", "check_against_measurements": "This method missed its check: for six elements, differences between mean shifts were 0.32 V off, where 0.25 was allowed and predicting no change gives 0.44. That supports a large change's direction, and not its size. The other quantities are unchecked. No measured shift was compared for Mo. Measured with Sc alone, in other stacks: −0.05 V for a whole film of its oxide, with fixed charge taken out (Adachi et al., ECS Transactions 11(4), 157, 2007).", "limits": "There is no silicon channel, gate metal or fixed charge, and the layer was put at the interface by hand. The potentials have no explicit long-range electrostatics. PET-MAD's energies favour large dipoles more than r²SCAN's do, so it probably exaggerates differences between layers. The slab's free faces can set its gap. The melt's height is fixed by an assumed volume for each oxide, which the added thickness mostly repeats.", "note": "This is one small glass. Its step scatters from glass to glass by 0.6 to 1.2 V, depending on the layer, so only the mean of many is a prediction. A state's shares are as the DFT code divides it among the atoms, and another division would give other shares.", "zero_of_the_shifts": "The blank only adds HfO₂ to HfO₂, which should shift nothing, yet its vacuum step lies 0.26 ± 0.05 V from that of the stack with no layer, for an unknown cause. So the zero of these shifts is unsure by about that much, and those from the blank were mostly more negative than the measured ones. This layer's mean shift is negative from the blank and positive from the stack with no layer, so the calculation doesn't show which way it moves a threshold.", "threshold_shift_of_all_cells_V": {"mean": -0.052, "standard_error": 0.078, "cells": 125, "mean_from_the_stack_with_no_layer": 0.204}, "r2SCAN": {"vacuum_step_hafnia_less_silica_eV": -1.574, "slab_gap_eV": 2.112, "highest_filled_state_shares": {"O": 0.94, "Si": 0.03, "Hf": 0.0, "Sc": 0.03, "Mo": 0.0}, "lowest_empty_state_shares": {"O": 0.4, "Si": 0.0, "Hf": 0.03, "Sc": 0.0, "Mo": 0.57}, "threshold_shift_V": 0.308, "largest_force_left_eV_per_angstrom": 0.115, "dopants": {"Mo": {"effective_coordination_number": 4.64, "oxygen_bond_angstrom": 1.845, "share_of_its_oxygens_on_Si": 0.0, "share_of_its_oxygens_on_Hf": 0.73}, "Sc": {"effective_coordination_number": 5.35, "oxygen_bond_angstrom": 2.1, "share_of_its_oxygens_on_Si": 0.47, "share_of_its_oxygens_on_Hf": 0.6}}, "Si_O_Si_bridges": 39, "oxygens_on_one_Si": 18, "O_O_bonds": 0}, "structure_from_the_learned_potentials": {"cell_angstrom": [10.5, 10.5, 29.0], "elements": "O O Si O O O O O O Si Si O Si Si Si O O O Si O O O Si O O O Si Si O O Si O O O Si O Si O O Si O O O O O Si O Si O Si Si O O Si Si Si O O O O O Si O O O O Si Si O O O O Hf O O Hf Hf O O Hf O O O Hf O O O O O O O O O Hf O O O Hf Hf O O Hf O Hf O O Hf O Hf O Hf O O O Hf O Hf Hf O O O O O Hf Hf O Hf Hf Hf Hf O O O O O O Hf O O O O Hf O O O Sc O Sc O O Sc Sc O O O Mo Sc O Mo O O O Sc O O O O", "tags": "01111011100000101111101111100001011011100010001001100011011011101101010121122121111122211211222211222111122221212111122222112112111111221122222211111111111111111111111", "positions_angstrom": [[4.499, 5.243, 8.089], [2.224, 2.615, 9.495], [3.652, 7.624, 15.89], [6.543, 7.688, 12.387], [2.879, 8.723, 11.978], [5.368, 9.921, 7.918], [5.936, 1.979, 12.354], [9.188, 0.182, 10.441], [10.326, 5.623, 10.545], [0.792, 3.009, 8.739], [7.914, 2.068, 6.465], [8.447, 5.785, 8.598], [2.76, 0.124, 5.725], [0.438, 2.083, 5.954], [8.95, 6.324, 10.047], [2.792, 8.955, 5.311], [4.137, 6.7, 12.734], [8.965, 7.964, 9.975], [0.388, 5.14, 12.036], [7.945, 5.886, 11.215], [0.746, 8.93, 10.424], [0.823, 3.657, 5.57], [2.861, 7.032, 11.78], [6.071, 0.727, 9.935], [9.708, 4.881, 13.131], [7.72, 2.553, 10.557], [4.492, 2.013, 13.106], [3.788, 9.513, 8.112], [1.086, 4.467, 8.02], [6.609, 2.054, 5.46], [2.963, 7.455, 6.142], [5.622, 6.086, 10.326], [4.731, 3.863, 5.834], [2.014, 1.174, 14.593], [4.195, 5.775, 9.641], [4.02, 1.155, 5.306], [3.388, 3.105, 10.493], [3.234, 7.016, 10.153], [0.047, 2.59, 14.686], [8.201, 5.135, 7.141], [9.337, 1.757, 5.712], [6.716, 5.608, 6.572], [9.566, 2.018, 12.312], [8.079, 3.522, 7.169], [2.84, 0.066, 7.344], [6.01, 0.874, 8.334], [6.167, 5.016, 12.837], [5.057, 2.26, 5.992], [9.622, 5.495, 6.371], [9.165, 1.796, 10.752], [6.193, 2.111, 10.778], [3.342, 8.028, 7.619], [1.396, 0.926, 5.264], [5.08, 5.308, 6.56], [2.115, 9.705, 10.833], [6.452, 6.16, 11.725], [7.493, 1.018, 7.655], [1.606, 0.526, 11.548], [1.491, 6.373, 12.309], [1.676, 6.366, 6.159], [3.338, 4.699, 10.495], [7.017, 0.216, 15.089], [10.083, 2.684, 9.737], [4.261, 6.503, 5.761], [3.265, 9.775, 9.662], [8.978, 7.106, 15.393], [0.707, 5.04, 6.508], [9.676, 9.15, 10.844], [0.707, 1.94, 7.536], [3.359, 2.351, 11.955], [5.08, 1.998, 7.605], [4.992, 2.958, 10.104], [9.11, 4.83, 22.197], [5.628, 0.206, 19.949], [4.687, 7.676, 17.148], [3.858, 2.243, 23.302], [7.358, 2.244, 23.304], [4.318, 2.608, 18.465], [5.608, 6.192, 23.677], [1.807, 9.198, 18.126], [0.371, 4.843, 18.252], [2.394, 8.607, 16.287], [5.662, 7.76, 19.593], [8.023, 8.358, 13.82], [0.354, 8.966, 21.921], [9.111, 3.388, 23.726], [3.858, 8.965, 21.918], [9.06, 7.611, 19.886], [3.87, 5.215, 18.154], [3.862, 6.244, 21.718], [3.438, 6.154, 15.336], [7.482, 10.253, 18.145], [7.353, 8.964, 21.919], [9.103, 10.078, 22.204], [7.356, 6.246, 21.718], [9.104, 0.944, 23.676], [2.157, 5.204, 20.116], [9.101, 8.982, 18.395], [5.606, 10.082, 22.207], [7.363, 3.715, 21.91], [2.107, 3.385, 23.72], [9.101, 3.749, 18.385], [7.547, 7.643, 17.656], [3.666, 1.048, 19.565], [7.564, 5.233, 18.001], [0.359, 6.246, 21.717], [5.611, 4.832, 22.195], [5.607, 0.947, 23.683], [0.355, 7.489, 23.307], [5.845, 4.718, 16.154], [3.857, 7.49, 23.307], [1.993, 2.315, 19.583], [9.102, 8.634, 23.731], [5.73, 5.093, 19.962], [4.882, 5.125, 14.383], [0.232, 7.758, 18.015], [7.371, 6.523, 19.613], [0.357, 2.242, 23.3], [2.106, 6.19, 23.673], [3.861, 3.714, 21.908], [2.107, 0.943, 23.674], [0.354, 0.995, 21.717], [6.603, 9.836, 13.684], [7.51, 1.12, 19.623], [7.353, 7.489, 23.308], [2.04, 10.284, 20.024], [0.401, 6.394, 19.544], [2.106, 10.077, 22.202], [5.704, 9.23, 17.987], [3.945, 6.534, 19.618], [0.113, 10.272, 18.114], [9.225, 2.357, 19.786], [4.216, 8.643, 14.736], [7.151, 2.718, 18.406], [3.864, 0.995, 21.719], [2.106, 8.633, 23.729], [5.614, 4.068, 18.046], [9.054, 10.275, 20.102], [7.354, 0.995, 21.72], [0.359, 3.715, 21.906], [5.604, 8.636, 23.736], [2.11, 4.829, 22.195], [9.107, 6.192, 23.675], [5.609, 3.39, 23.722], [1.237, 3.771, 11.973], [0.35, 1.134, 19.648], [4.361, 3.214, 14.177], [1.15, 1.984, 12.771], [6.563, 6.763, 14.89], [3.861, 10.002, 18.207], [4.879, 8.875, 12.942], [3.532, 10.495, 15.479], [8.225, 9.627, 15.424], [9.058, 5.076, 20.039], [5.705, 10.472, 16.145], [7.718, 6.121, 16.134], [8.816, 3.209, 13.919], [4.264, 0.497, 13.625], [1.186, 2.11, 16.075], [7.524, 1.712, 14.811], [2.126, 0.758, 16.979], [2.302, 7.629, 19.384], [2.308, 3.938, 18.494], [10.358, 2.354, 17.357], [2.199, 3.476, 16.41], [8.501, 4.557, 15.787], [9.315, 8.884, 12.429]]}, "structure_after_r2SCAN": {"cell_angstrom": [10.5, 10.5, 29.0], "elements": "O O Si O O O O O O Si Si O Si Si Si O O O Si O O O Si O O O Si Si O O Si O O O Si O Si O O Si O O O O O Si O Si O Si Si O O Si Si Si O O O O O Si O O O O Si Si O O O O Hf O O Hf Hf O O Hf O O O Hf O O O O O O O O O Hf O O O Hf Hf O O Hf O Hf O O Hf O Hf O Hf O O O Hf O Hf Hf O O O O O Hf Hf O Hf Hf Hf Hf O O O O O O Hf O O O O Hf O O O Sc O Sc O O Sc Sc O O O Mo Sc O Mo O O O Sc O O O O", "tags": "01111011100000101111101111100001011011100010001001100011011011101101010121122121111122211211222211222111122221212111122222112112111111221122222211111111111111111111111", "positions_angstrom": [[4.499, 5.243, 8.089], [2.243, 2.652, 9.455], [3.698, 7.926, 15.72], [6.544, 7.952, 12.185], [2.885, 8.851, 11.946], [5.368, 9.921, 7.918], [5.977, 2.245, 12.271], [9.201, 0.287, 10.31], [10.392, 5.804, 10.44], [0.792, 3.009, 8.739], [7.914, 2.068, 6.465], [8.447, 5.785, 8.598], [2.76, 0.124, 5.725], [0.438, 2.083, 5.954], [9.009, 6.473, 9.944], [2.792, 8.955, 5.311], [4.173, 6.83, 12.644], [9.032, 8.099, 9.746], [0.426, 5.303, 11.925], [8.021, 6.155, 11.159], [0.798, 9.049, 10.282], [0.823, 3.657, 5.57], [2.888, 7.179, 11.72], [6.046, 0.796, 9.948], [9.72, 5.066, 12.983], [7.723, 2.642, 10.422], [4.524, 2.224, 12.997], [3.788, 9.513, 8.112], [1.086, 4.467, 8.02], [6.609, 2.054, 5.46], [2.963, 7.455, 6.142], [5.664, 6.2, 10.232], [4.731, 3.863, 5.834], [2.131, 1.456, 14.415], [4.218, 5.863, 9.6], [4.02, 1.155, 5.306], [3.414, 3.204, 10.396], [3.27, 7.116, 10.109], [0.079, 2.814, 14.509], [8.201, 5.135, 7.141], [9.337, 1.757, 5.712], [6.716, 5.608, 6.572], [9.546, 2.119, 12.232], [8.079, 3.522, 7.169], [2.84, 0.066, 7.344], [6.01, 0.874, 8.334], [6.249, 5.256, 12.738], [5.057, 2.26, 5.992], [9.622, 5.495, 6.371], [9.145, 1.878, 10.685], [6.2, 2.24, 10.687], [3.342, 8.028, 7.619], [1.396, 0.926, 5.264], [5.08, 5.308, 6.56], [2.137, 9.812, 10.779], [6.508, 6.392, 11.605], [7.493, 1.018, 7.655], [1.617, 0.634, 11.468], [1.529, 6.511, 12.252], [1.676, 6.366, 6.159], [3.36, 4.795, 10.462], [7.134, 0.472, 14.902], [10.086, 2.783, 9.729], [4.261, 6.503, 5.761], [3.328, 9.843, 9.658], [9.078, 7.347, 15.13], [0.707, 5.04, 6.508], [9.721, 9.262, 10.659], [0.707, 1.94, 7.536], [3.376, 2.481, 11.862], [5.08, 1.998, 7.605], [5.006, 3.065, 9.988], [9.174, 5.33, 21.763], [5.691, 0.599, 19.535], [4.558, 7.958, 17.127], [3.922, 2.743, 22.869], [7.422, 2.744, 22.871], [4.441, 2.946, 18.027], [5.671, 6.692, 23.244], [1.833, 9.635, 17.768], [0.413, 5.355, 17.826], [2.476, 9.02, 15.941], [5.75, 8.221, 19.339], [8.081, 8.577, 13.642], [0.418, 9.467, 21.487], [9.175, 3.888, 23.293], [3.922, 9.466, 21.484], [9.115, 8.111, 19.4], [3.899, 5.532, 17.789], [3.926, 6.744, 21.285], [3.456, 6.46, 15.188], [7.524, 10.691, 17.772], [7.416, 9.465, 21.486], [9.167, 10.579, 21.77], [7.42, 6.746, 21.285], [9.168, 1.444, 23.243], [2.194, 5.681, 19.686], [9.147, 9.438, 17.841], [5.67, 10.582, 21.773], [7.427, 4.216, 21.477], [2.171, 3.885, 23.287], [9.173, 4.218, 17.987], [7.492, 8.043, 17.265], [3.702, 1.479, 19.12], [7.59, 5.661, 17.697], [0.422, 6.746, 21.284], [5.675, 5.332, 21.762], [5.671, 1.447, 23.25], [0.419, 7.989, 22.873], [5.958, 5.126, 15.845], [3.921, 7.99, 22.873], [2.098, 2.787, 19.261], [9.166, 9.134, 23.298], [5.768, 5.556, 19.557], [4.837, 5.385, 14.15], [0.299, 8.208, 17.56], [7.44, 7.008, 19.236], [0.42, 2.743, 22.867], [2.17, 6.69, 23.24], [3.924, 4.214, 21.475], [2.17, 1.444, 23.24], [0.418, 1.495, 21.284], [6.742, 10.112, 13.492], [7.602, 1.575, 19.219], [7.417, 7.99, 22.874], [2.059, 10.741, 19.59], [0.455, 6.884, 19.121], [2.17, 10.577, 21.768], [5.779, 9.625, 17.783], [3.994, 6.991, 19.12], [0.144, 10.728, 17.606], [9.277, 2.835, 19.412], [4.471, 8.876, 14.644], [7.237, 3.154, 18.013], [3.928, 1.495, 21.286], [2.17, 9.133, 23.296], [5.666, 4.46, 17.726], [9.16, 10.754, 19.646], [7.418, 1.496, 21.287], [0.422, 4.215, 21.473], [5.667, 9.137, 23.302], [2.174, 5.329, 21.762], [9.171, 6.692, 23.242], [5.673, 3.89, 23.288], [1.244, 3.92, 11.863], [0.4, 1.626, 19.179], [4.39, 3.438, 14.048], [1.151, 2.134, 12.631], [6.668, 7.141, 14.619], [3.936, 10.367, 17.813], [4.962, 9.161, 12.809], [3.681, 10.786, 15.367], [8.34, 9.884, 15.282], [9.132, 5.562, 19.63], [5.791, 10.782, 15.895], [7.768, 6.413, 15.862], [8.821, 3.441, 13.771], [4.352, 0.688, 13.479], [1.327, 2.474, 15.807], [7.62, 1.973, 14.655], [2.301, 1.219, 16.836], [2.308, 8.082, 19.033], [2.276, 4.379, 18.107], [10.603, 2.816, 17.196], [2.298, 3.892, 15.992], [8.601, 4.802, 15.665], [9.383, 8.97, 12.233]]}, "run_times": ["melt and quench of 2 cells with the learned potential PET-MAD, 64 runs (167 atoms): 2,486 to 5,265 s each on 4 vCPUs (AMD EPYC, Intel Xeon).", "r²SCAN relaxation, 127 runs (167 atoms): 100 to 968 s each on 16 vCPUs (AMD EPYC, Intel Xeon).", "HSE06 single point, 4 runs (167 atoms): 435 to 449 s each on 16 vCPUs (AMD EPYC)."]}